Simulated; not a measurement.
{"series": "Responses to fields and strains: AlN with 12 X on cation sites, in a cell of 48 formula units, with the dopants in quasi-random arrangement 4, stress-free", "what_changes": "the element X", "about": "These values are gathered from the members' own records, and the series may have further members that aren't given here. A pair of members is compared in the methods that have both. The methods disagree on it if two put it in opposite orders, each by more than any stated margin, and it's otherwise too close to tell if one is within that margin. Signs are counted likewise. A percentage is null where the mean size is within the margin. Agreement between methods doesn't show that they're right.", "quantities": [{"quantity": "the wurtzite phase's static permittivity along c", "methods_and_checks": ["DFT, for one domain at 0 K, from structures that the learned potential PET-MAD proposed. Each functional has its own relaxations. Against measurements, the static permittivity of stress-free cells in r²SCAN+rVV10 had errors of −35 to +15% (9 values) in AlN and its alloys."], "members": [{"member": "Sc", "r²SCAN+rVV10": 11.86, "r²SCAN": 11.86, "PBEsol": 12.66, "LDA": 12.44, "HSE06": 11.75}, {"member": "B", "r²SCAN+rVV10": 10.54, "r²SCAN": 10.61, "PBEsol": 10.95, "LDA": 10.58, "HSE06": 10.3}, {"member": "Y", "r²SCAN+rVV10": 12.58, "r²SCAN": 12.66, "PBEsol": 13.39, "LDA": 13.07, "HSE06": 12.59}, {"member": "La", "note": "No value in r²SCAN+rVV10. It had 1 of its 24 columns turn over."}, {"member": "In", "r²SCAN+rVV10": 10.13, "r²SCAN": 10.18, "PBEsol": 10.81, "LDA": 10.46, "HSE06": 9.98}], "agreement": {"margin": 0.05, "all methods": {"on_each_member's_sign": {"agree": 4, "disagree": 0}, "on_each_pair's_order": {"agree": 6, "disagree": 0}}, "r²SCAN against r²SCAN+rVV10": {"on_each_member's_sign": {"agree": 4, "disagree": 0}, "on_each_pair's_order": {"agree": 6, "disagree": 0}, "mean_difference": 0.05, "mean_absolute_difference_as_percent_of_the_mean_size": 0.4, "mean_absolute_difference_in_changes_between_members_as_percent_of_their_mean_size": 3.0}, "PBEsol against r²SCAN+rVV10": {"on_each_member's_sign": {"agree": 4, "disagree": 0}, "on_each_pair's_order": {"agree": 6, "disagree": 0}, "mean_difference": 0.675, "mean_absolute_difference_as_percent_of_the_mean_size": 6.0, "mean_absolute_difference_in_changes_between_members_as_percent_of_their_mean_size": 15.2}, "LDA against r²SCAN+rVV10": {"on_each_member's_sign": {"agree": 4, "disagree": 0}, "on_each_pair's_order": {"agree": 6, "disagree": 0}, "mean_difference": 0.36, "mean_absolute_difference_as_percent_of_the_mean_size": 3.2, "mean_absolute_difference_in_changes_between_members_as_percent_of_their_mean_size": 20.5}, "HSE06 against r²SCAN+rVV10": {"on_each_member's_sign": {"agree": 4, "disagree": 0}, "on_each_pair's_order": {"agree": 6, "disagree": 0}, "mean_difference": -0.122, "mean_absolute_difference_as_percent_of_the_mean_size": 1.1, "mean_absolute_difference_in_changes_between_members_as_percent_of_their_mean_size": 9.1}}}, {"quantity": "the wurtzite phase's e33, in C/m²", "methods_and_checks": ["DFT, for one domain at 0 K, from structures that the learned potential PET-MAD proposed. Each functional has its own relaxations. Against measurements, the constants e of stress-free cells in r²SCAN+rVV10 had errors of −13 to +24% (14 values) in AlN and its alloys."], "members": [{"member": "Sc", "r²SCAN+rVV10": 2.26, "r²SCAN": 2.17, "PBEsol": 2.35, "LDA": 2.48, "HSE06": 2.27}, {"member": "B", "r²SCAN+rVV10": 1.35, "r²SCAN": 1.27, "PBEsol": 1.59, "LDA": 1.67, "HSE06": 1.49}, {"member": "Y", "r²SCAN+rVV10": 1.96, "r²SCAN": 1.89, "PBEsol": 2.1, "LDA": 2.17, "HSE06": 2.0}, {"member": "La", "note": "No value in r²SCAN+rVV10. It had 1 of its 24 columns turn over."}, {"member": "In", "r²SCAN+rVV10": 1.35, "r²SCAN": 1.29, "PBEsol": 1.36, "LDA": 1.41, "HSE06": 1.33}], "agreement": {"margin": 0.015, "all methods": {"on_each_member's_sign": {"agree": 4, "disagree": 0}, "on_each_pair's_order": {"agree": 5, "disagree": 1}}, "r²SCAN against r²SCAN+rVV10": {"on_each_member's_sign": {"agree": 4, "disagree": 0}, "on_each_pair's_order": {"agree": 5, "disagree": 0, "too_close_to_tell": 1}, "mean_difference": -0.075, "mean_absolute_difference_as_percent_of_the_mean_size": 4.3, "mean_absolute_difference_in_changes_between_members_as_percent_of_their_mean_size": 3.0}, "PBEsol against r²SCAN+rVV10": {"on_each_member's_sign": {"agree": 4, "disagree": 0}, "on_each_pair's_order": {"agree": 5, "disagree": 0, "too_close_to_tell": 1}, "mean_difference": 0.12, "mean_absolute_difference_as_percent_of_the_mean_size": 6.9, "mean_absolute_difference_in_changes_between_members_as_percent_of_their_mean_size": 22.2}, "LDA against r²SCAN+rVV10": {"on_each_member's_sign": {"agree": 4, "disagree": 0}, "on_each_pair's_order": {"agree": 5, "disagree": 0, "too_close_to_tell": 1}, "mean_difference": 0.202, "mean_absolute_difference_as_percent_of_the_mean_size": 11.7, "mean_absolute_difference_in_changes_between_members_as_percent_of_their_mean_size": 23.7}, "HSE06 against r²SCAN+rVV10": {"on_each_member's_sign": {"agree": 4, "disagree": 0}, "on_each_pair's_order": {"agree": 5, "disagree": 0, "too_close_to_tell": 1}, "mean_difference": 0.0425, "mean_absolute_difference_as_percent_of_the_mean_size": 3.0, "mean_absolute_difference_in_changes_between_members_as_percent_of_their_mean_size": 15.3}}}, {"quantity": "the wurtzite phase's d33 with its plane clamped, in pm/V", "methods_and_checks": ["DFT, for one domain at 0 K, from structures that the learned potential PET-MAD proposed. Each functional has its own relaxations. Against measurements, the constants d of stress-free cells in r²SCAN+rVV10 had errors of −22 to +28% (9 values) in AlN and its alloys."], "members": [{"member": "Sc", "r²SCAN+rVV10": 9.27, "r²SCAN": 8.81, "PBEsol": 10.66, "LDA": 10.99, "HSE06": 9.38}, {"member": "B", "r²SCAN+rVV10": 3.41, "r²SCAN": 3.24, "PBEsol": 4.26, "LDA": 4.24, "HSE06": 3.76}, {"member": "Y", "r²SCAN+rVV10": 7.78, "r²SCAN": 7.54, "PBEsol": 9.16, "LDA": 9.03, "HSE06": 8.06}, {"member": "La", "note": "No value in r²SCAN+rVV10. It had 1 of its 24 columns turn over."}, {"member": "In", "r²SCAN+rVV10": 3.92, "r²SCAN": 3.78, "PBEsol": 4.2, "LDA": 4.14, "HSE06": 3.86}], "agreement": {"margin": 0.05, "all methods": {"on_each_member's_sign": {"agree": 4, "disagree": 0}, "on_each_pair's_order": {"agree": 5, "disagree": 1}}, "r²SCAN against r²SCAN+rVV10": {"on_each_member's_sign": {"agree": 4, "disagree": 0}, "on_each_pair's_order": {"agree": 6, "disagree": 0}, "mean_difference": -0.252, "mean_absolute_difference_as_percent_of_the_mean_size": 4.1, "mean_absolute_difference_in_changes_between_members_as_percent_of_their_mean_size": 4.8}, "PBEsol against r²SCAN+rVV10": {"on_each_member's_sign": {"agree": 4, "disagree": 0}, "on_each_pair's_order": {"agree": 5, "disagree": 1}, "mean_difference": 0.975, "mean_absolute_difference_as_percent_of_the_mean_size": 16.0, "mean_absolute_difference_in_changes_between_members_as_percent_of_their_mean_size": 18.0}, "LDA against r²SCAN+rVV10": {"on_each_member's_sign": {"agree": 4, "disagree": 0}, "on_each_pair's_order": {"agree": 5, "disagree": 1}, "mean_difference": 1.0, "mean_absolute_difference_as_percent_of_the_mean_size": 16.5, "mean_absolute_difference_in_changes_between_members_as_percent_of_their_mean_size": 22.9}, "HSE06 against r²SCAN+rVV10": {"on_each_member's_sign": {"agree": 4, "disagree": 0}, "on_each_pair's_order": {"agree": 6, "disagree": 0}, "mean_difference": 0.17, "mean_absolute_difference_as_percent_of_the_mean_size": 3.3, "mean_absolute_difference_in_changes_between_members_as_percent_of_their_mean_size": 6.5}}}, {"quantity": "the wurtzite phase's thickness coupling kt², in %", "methods_and_checks": ["DFT, for one domain at 0 K, from structures that the learned potential PET-MAD proposed. Each functional has its own relaxations. Against measurements, the coupling of stress-free cells in r²SCAN+rVV10 had errors of −4 to +94% (7 values) in AlN and its alloys."], "members": [{"member": "Sc", "r²SCAN+rVV10": 16.6, "r²SCAN": 15.4, "PBEsol": 18.3, "LDA": 19.8, "HSE06": 17.0}, {"member": "B", "r²SCAN+rVV10": 4.7, "r²SCAN": 4.2, "PBEsol": 6.5, "LDA": 7.0, "HSE06": 5.8}, {"member": "Y", "r²SCAN+rVV10": 12.0, "r²SCAN": 11.3, "PBEsol": 14.0, "LDA": 14.5, "HSE06": 12.6}, {"member": "La", "note": "No value in r²SCAN+rVV10. It had 1 of its 24 columns turn over."}, {"member": "In", "r²SCAN+rVV10": 5.6, "r²SCAN": 5.2, "PBEsol": 5.6, "LDA": 5.9, "HSE06": 5.5}], "agreement": {"margin": 0.15, "all methods": {"on_each_member's_sign": {"agree": 4, "disagree": 0}, "on_each_pair's_order": {"agree": 5, "disagree": 1}}, "r²SCAN against r²SCAN+rVV10": {"on_each_member's_sign": {"agree": 4, "disagree": 0}, "on_each_pair's_order": {"agree": 6, "disagree": 0}, "mean_difference": -0.7, "mean_absolute_difference_as_percent_of_the_mean_size": 7.2, "mean_absolute_difference_in_changes_between_members_as_percent_of_their_mean_size": 6.2}, "PBEsol against r²SCAN+rVV10": {"on_each_member's_sign": {"agree": 4, "disagree": 0}, "on_each_pair's_order": {"agree": 5, "disagree": 1}, "mean_difference": 1.37, "mean_absolute_difference_as_percent_of_the_mean_size": 14.1, "mean_absolute_difference_in_changes_between_members_as_percent_of_their_mean_size": 14.5}, "LDA against r²SCAN+rVV10": {"on_each_member's_sign": {"agree": 4, "disagree": 0}, "on_each_pair's_order": {"agree": 5, "disagree": 1}, "mean_difference": 2.08, "mean_absolute_difference_as_percent_of_the_mean_size": 21.3, "mean_absolute_difference_in_changes_between_members_as_percent_of_their_mean_size": 21.1}, "HSE06 against r²SCAN+rVV10": {"on_each_member's_sign": {"agree": 4, "disagree": 0}, "on_each_pair's_order": {"agree": 5, "disagree": 1}, "mean_difference": 0.5, "mean_absolute_difference_as_percent_of_the_mean_size": 5.7, "mean_absolute_difference_in_changes_between_members_as_percent_of_their_mean_size": 9.0}}}, {"quantity": "the wurtzite phase's C33, in GPa", "methods_and_checks": ["DFT, for one domain at 0 K, from structures that the learned potential PET-MAD proposed. Each functional has its own relaxations. Against measurements, the stiffness of stress-free cells in r²SCAN+rVV10 had errors of −16 to +14% (19 values) in AlN and its alloys."], "members": [{"member": "Sc", "r²SCAN+rVV10": 243.0, "r²SCAN": 246.0, "PBEsol": 221.0, "LDA": 226.0, "HSE06": 242.0}, {"member": "B", "r²SCAN+rVV10": 395.0, "r²SCAN": 392.0, "PBEsol": 374.0, "LDA": 393.0, "HSE06": 398.0}, {"member": "Y", "r²SCAN+rVV10": 252.0, "r²SCAN": 251.0, "PBEsol": 230.0, "LDA": 241.0, "HSE06": 248.0}, {"member": "La", "note": "No value in r²SCAN+rVV10. It had 1 of its 24 columns turn over."}, {"member": "In", "r²SCAN+rVV10": 344.0, "r²SCAN": 342.0, "PBEsol": 323.0, "LDA": 341.0, "HSE06": 345.0}], "agreement": {"margin": 1.5, "all methods": {"on_each_member's_sign": {"agree": 4, "disagree": 0}, "on_each_pair's_order": {"agree": 6, "disagree": 0}}, "r²SCAN against r²SCAN+rVV10": {"on_each_member's_sign": {"agree": 4, "disagree": 0}, "on_each_pair's_order": {"agree": 6, "disagree": 0}, "mean_difference": -0.75, "mean_absolute_difference_as_percent_of_the_mean_size": 0.7, "mean_absolute_difference_in_changes_between_members_as_percent_of_their_mean_size": 3.5}, "PBEsol against r²SCAN+rVV10": {"on_each_member's_sign": {"agree": 4, "disagree": 0}, "on_each_pair's_order": {"agree": 6, "disagree": 0}, "mean_difference": -21.5, "mean_absolute_difference_as_percent_of_the_mean_size": 7.0, "mean_absolute_difference_in_changes_between_members_as_percent_of_their_mean_size": 0.7}, "LDA against r²SCAN+rVV10": {"on_each_member's_sign": {"agree": 4, "disagree": 0}, "on_each_pair's_order": {"agree": 6, "disagree": 0}, "mean_difference": -8.25, "mean_absolute_difference_as_percent_of_the_mean_size": 2.7, "mean_absolute_difference_in_changes_between_members_as_percent_of_their_mean_size": 9.7}, "HSE06 against r²SCAN+rVV10": {"on_each_member's_sign": {"agree": 4, "disagree": 0}, "on_each_pair's_order": {"agree": 6, "disagree": 0}, "mean_difference": -0.25, "mean_absolute_difference_as_percent_of_the_mean_size": 0.7, "mean_absolute_difference_in_changes_between_members_as_percent_of_their_mean_size": 4.2}}}]}